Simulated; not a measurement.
{"formula": "BiScOsO6", "space_group": "P-31c", "property": "relaxed structure and formation energy", "method": {"name": "r²SCAN", "program": "dft", "known_error": "On oxides and halides in our tests, it missed measured formation enthalpies by 0.07 eV per atom and volumes by 1% on average. Its competing phases and elements may have used any of our builds. Put on one zero, their energies agreed within 0.13 meV per atom in nine of ten, but about one magnetic run in fifty ended in another state."}, "notes": ["A learned potential took the relaxation's first steps, and DFT finished it. No distortion of lower symmetry was looked for, except any that an order of spins or orbitals brings, so the crystal may be unstable against one.", "The values with spin–orbit coupling rest on a further run, with no atom moved and the spins started along c. All the others leave it out. In our tests on four compounds of Pb, formation energies lay 0.12 eV per atom below measured enthalpies on average without the coupling, and 0.03 below with it.", "The hull is built from a list of measured and predicted phases of these elements, in the same method. Most of those were relaxed by a learned potential and then loosely by DFT, which in a few left the potential's cell as it was.", "In our tests the cohesive energies of 22 transition metals missed by 0.4 eV per atom on average, and a compound carries its elements' errors in proportion.", "Without spin–orbit coupling, which lowers free atoms of Tl, Pb, Bi and Po, the cohesive energy is too high.", "The states at the Fermi level are averaged over about 0.1 eV.", "Our list of phases has no other structure of this formula, so none was compared.", "Without a U, r²SCAN can turn an insulating oxide or halide with moments into a metal.", "The magnetic orders were compared without spin–orbit coupling, which is strong on Os, and can change which is lowest.", "r²SCAN can give a metal moments that are too large, or that the real one lacks, and can choose the wrong order."], "caution": "Some of these results are doubtful; see the notes after them.", "values": {"formation_energy_eV_per_atom": -1.89, "energy_above_hull_meV_per_atom": 46, "cohesive_energy_eV_per_atom": 5.39, "band_gap_eV": 0.0, "states_at_fermi_level_per_eV_per_atom": 0.39, "unenhanced_sommerfeld_coefficient_mJ_per_K2_per_mol_of_atoms": 0.93, "density_g_per_cm3": 7.62, "volume_Å3_per_atom": 13.08, "magnetic_order": "ferromagnetic", "kind_of_order_is_decided_in_this_method": true, "net_moment_μB_per_formula_unit": 2.0, "formation_energy_with_spin_orbit_eV_per_atom": -1.837, "band_gap_with_spin_orbit_eV": 0.0, "states_at_fermi_level_with_spin_orbit_per_eV_per_atom": 0.38, "dimensions_of_bonding": 3, "is_polar": false, "nearest_neighbours_Å": {"Os–O": 1.93, "Sc–O": 2.09, "Bi–O": 2.35}, "neighbours": {"Bi": "6 O at 2.35 Å [BiO₆ octahedron]", "Sc": "6 O at 2.09 Å [ScO₆ octahedron, angles 77 to 96°]", "Os": "6 O at 1.93 Å [OsO₆ octahedron, angles 85 to 92°]", "O": "1 Os at 1.93 Å, 1 Sc at 2.09 Å (Os–O–Sc 99°) and 1 Bi at 2.35 Å"}, "shortest_distances_of_other_pairs_Å": {"Sc–Os": 3.05, "Bi–Sc": 3.9, "Bi–Os": 3.9}, "lowest_mixture_of_other_formulas": [{"formula": "Bi2Os2O9", "space_group": "Pbcn", "share_of_atoms": 0.722, "formation_energy_eV_per_atom": -1.198, "structure_is_by_analogy": true}, {"formula": "Sc2O3", "space_group": "Ia-3", "share_of_atoms": 0.278, "formation_energy_eV_per_atom": -3.857, "structure_is_from": "the Materials Project"}], "energy_above_that_mixture_meV_per_atom": 46}, "structure": {"cell": {"a": 5.288, "c": 9.726}, "sites": [["Bi", "2b", 0, 0, 0], ["Sc", "2c", "1/3", "2/3", 0.25], ["Os", "2d", "2/3", "1/3", 0.25], ["O", "12i", 0.0235, 0.3743, 0.639]], "relaxed_in": "r²SCAN", "before_relaxation": {"source": "a calculated one from the Alexandria database", "space_group": "P-31c", "cell": {"a": 5.339, "c": 9.85}, "sites": [["Bi", "2b", 0, 0, 0], ["Sc", "2c", "1/3", "2/3", 0.25], ["Os", "2d", "2/3", "1/3", 0.25], ["O", "12i", 0.0228, 0.374, 0.6391]]}}, "notes_on_the_results": {"notes": ["Through its 6 O, Bi shares corners with 6 Sc and 6 Os. Through its 6 O, Sc shares edges with 3 Os, and corners with 6 Bi. Through its 6 O, Os shares edges with 3 Sc, and corners with 6 Bi.", "The formation energy is relative to rhombohedral Bi, hcp Sc (ferromagnetic in r²SCAN, unlike the real metal; the moments lower that metal by about 40 meV per Sc atom), hcp Os and O₂ molecules.", "The Os ions lie on a symmetry axis and, by a rough count from the net moment, may have their d level partly filled. Uniform strains that split it led to no clearly lower state, but no run started from a Jahn–Teller distortion that alternates from ion to ion. So r²SCAN could have missed a gap that needs such a distortion, or an order of the orbitals or charges."]}, "run_times": {"relaxation_and_ground_state": ["The learned potential PET-MAD, first guess at the structure, which DFT may not use (18 atoms): 13 s on 4 vCPUs (AMD EPYC).", "r²SCAN single point, 3 runs (18 atoms): from 13 s (75 k-points, spin-polarised, light settings) to 18 s (150 k-points, light settings) on 4 vCPUs (Intel Xeon), summing to 47 s.", "r²SCAN single point, 11 runs (spin-polarised): from 9 s (18 atoms, 75 k-points, light settings) to 2.5 min (36 atoms, 250 k-points) on 16 vCPUs, summing to 6.5 min.", "r²SCAN relaxation, 2 runs (spin-polarised, 6 steps): 27 s (18 atoms, 196 k-points) and 79 s (36 atoms, 90 k-points) on 16 vCPUs (Intel Xeon).", "r²SCAN single point with band energies, 3 runs (18 atoms, 500 k-points, spin-polarised): from 23 s (bands at 21 k-points) to 45 s (bands at 144 k-points) on 16 vCPUs (Intel Xeon), summing to 99 s.", "r²SCAN single point with density of states (18 atoms, 75 k-points, 600-point k-mesh for the density of states, spin-polarised): 22 s on 16 vCPUs (Intel Xeon).", "r²SCAN+SOC single point with density of states (18 atoms, 75 k-points, 600-point k-mesh for the density of states): 53 s on 16 vCPUs (Intel Xeon).", "Together these used 3.0 vCPU-hours."]}}